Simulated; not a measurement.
{"formula": "LiMnVF6", "space_group": "P4_2nm", "property": "lattice thermal conductivity", "of": {"temperature_K": 600}, "method": {"name": "the phonons' Boltzmann equation with three-phonon, four-phonon and isotope scattering but none by spins, and wave-like tunnelling between branches, on forces from r²SCAN+U", "program": "The DFT code, phono3py 4.13 and FourPhonon 1.3, with our own scripts for the force constants", "known_error": "In our tests near 300 K, some in PBEsol, crystals that were too anharmonic for this method or had imaginary modes came out at 0.3 to 4 times the measured value."}, "notes": ["The forces are those of the antiferromagnetic state that was calculated, at 0 K. Heat that the spins carry is left out, and so is their scattering of phonons. That scattering would lower the lattice's part, above all where the spins are disordered. In our test at 300 K, MnF₂, MnO and MnTe, and NiO and Fe₂O₃ with a U, came out at 0.7 to 1.4 times their measured conductivities, but Cr₂O₃ at 3.4 times.", "An element's sites are numbered in the order in which the structure lists them.", "Wavevectors q are in the reciprocal axes of the conventional cell.", "The remaining notes are on the crystal's structure and ground state.", "A real form can lie above another if it is made at high pressure or temperature. DFT can also misrank two forms, as r²SCAN puts rutile above anatase, and hcp Co above bcc.", "In our tests on five chlorides and bromides, the gap in r²SCAN with a U was up to 1.5 eV too narrow. We have tested no fluoride, whose gap may be several eV too narrow.", "r²SCAN+U can choose the wrong magnetic order, or give one to a crystal that really has none."], "caution": "Some of these results are doubtful; see the notes after them.", "structure": {"cell": {"a": 4.722, "c": 9.406}, "sites": [["Li", "2a", 0, 0, 0], ["Mn", "2a", 0, 0, 0.3339], ["V", "2a", 0, 0, 0.6676], ["F", "4c", 0.1885, 0.1885, 0.8272], ["F", "4c", 0.1965, 0.1965, 0.5128], ["F", "4c", 0.2107, 0.2107, 0.1648]], "relaxed_in": "r²SCAN+U (U = 1.7 eV on Mn and 1 eV on V)", "starting_structure": "a measured one from the Crystallography Open Database"}, "values": {"conductivity_W_per_m_K": null}, "ground_state": {"method": "r²SCAN+U", "program": "dft", "energy_above_hull_meV_per_atom": 8, "magnetic_order": "antiferromagnetic"}, "notes_on_the_results": {"notes": ["The conductivity isn't settled, since at 600 K the calculated widths of its phonons are on average 16.8% of their frequencies, counting none as over 100%, and we trust this perturbation theory only up to 8%. Without four-phonon scattering, whose calculated rates are unsure once they are so high, the mean width would be 10.1%. The fitted force constants give no imaginary phonon.", "The solution itself came to 1.57 W/(m K), as a mean over directions. That and the figures below may be far off, and count as no values. In our tests, crystals that were too anharmonic mostly came out at 0.4 to 0.9 times their measured conductivities, but CuI at 4 times. The force constants were fitted to the forces in 78 randomly displaced supercells, with Born charges found by perturbation theory with PBEsol+U, on the crystal as relaxed in that, with a U of 3.9 eV on Mn and 2.4 eV on V.", "By direction, the solution came to 1.56 W/(m K) in the plane of a and b, and 1.59 along c.", "The heat capacity is 3.40 MJ/(m³ K). In displacements as large as classical thermal motion's, the cubic forces are 29% of the harmonic ones. The strongest bonds set that figure, which says little of a loosely held atom. Over all the modes, most of which carry little heat, the phonons' widths are on average 16.8% of their frequencies, and would be 10.1% without four-phonon scattering. Four-phonon collisions make 21% of the scattering of those that carry the heat.", "Half of the heat is carried by phonons below 65 cm⁻¹, and nine tenths below 234, in a spectrum that reaches 608. Half is carried by free paths of over 3.7 nm, in modes that hold 1.0% of the heat capacity. Half is carried by phonons that are faster than 2.6 km/s, and half by those that live longer than 1.3 ps. These medians follow whichever modes still carry the heat, so more scattering can raise them.", "By frequency, in steps of 50 cm⁻¹ from zero, the shares of the heat are 40, 33, 11, 4, 2, 2, 1, 1 and 1%, with 5% above 450. By branch, counted from the lowest at each wavevector, the first 6 carry 32, 17, 15, 4, 2 and 3%, and the other 48 together 26%.", "These are the 8 modes with the largest shares of the heat on this mesh of 405 wavevectors, each with its number of equivalent wavevectors, its frequency, speed and lifetime, and their joint share: branch 1 at q = (1/9, 0, 1/5), ×8, 31 cm⁻¹, 2.9 km/s, 6.0 ps, 4.1%; branch 3 at q = (1/9, 0, 0), ×4, 40 cm⁻¹, 4.9 km/s, 3.0 ps, 3.6%; branch 1 at q = (1/9, 0, 0), ×4, 21 cm⁻¹, 2.7 km/s, 9.5 ps, 3.5%; branch 3 at q = (1/9, 0, 1/5), ×8, 57 cm⁻¹, 5.1 km/s, 1.5 ps, 3.2%; branch 1 at q = (2/9, 1/9, 1/5), ×16, 47 cm⁻¹, 3.1 km/s, 2.3 ps, 2.7%; branch 1 at q = (1/9, 1/9, 1/5), ×8, 29 cm⁻¹, 2.4 km/s, 5.5 ps, 2.4%; branch 1 at q = (1/9, 1/9, 0), ×4, 22 cm⁻¹, 2.0 km/s, 13 ps, 2.2%; branch 3 at q = (0, 0, 1/5), ×2, 43 cm⁻¹, 6.0 km/s, 2.7 ps, 2.1%. The modes nearest Γ also stand for the longer waves that the mesh misses, so their shares, and those of the lowest frequencies, depend on the mesh. The four-phonon rates are sampled at random, so the lifetime and share of a mode that is scattered mostly that way can be far off.", "It would be 14% higher without four-phonon scattering, the same with one isotope of each element, and the same by relaxation times, which treat every collision as resisting the flow. Tunnelling between modes gives 53% of it, or 0.83 W/(m K), which is left out of the shares of the heat above. Our own correction for the longest sound waves, which phono3py's mesh samples poorly, gives 6% of the conductivity. In grains of 100 nm, whose walls scatter every phonon, it is 1.52 W/(m K), or 97% as much. That includes 0.83 W/(m K) of tunnelling, which was calculated again with the walls' scattering added to the modes' widths. Of the heat in those grains, tunnelling aside, half is carried below 66 cm⁻¹ and nine tenths below 253, and the lowest three branches carry 61%. Tunnelling isn't calculated again for the mean values without four-phonon scattering and with one isotope of each element, but is held at 0.83 W/(m K).", "By the fitted force constants, the lowest optical mode at Γ is 59 cm⁻¹, moving the atoms mostly perpendicular to c, with 100% of its kinetic energy on F (38% on F3 and 35% on F1); and the lowest mode of the waves that double the cell, at Z, is 43 cm⁻¹, moving the atoms mostly perpendicular to c, with 47% of its kinetic energy on F (18% on F3 and 16% on F2), 28% on Mn and 23% on V. A mode can be low because its atoms are heavy, so these shares needn't show which atom is held most loosely.", "At 600 K its phonons are strongly damped. Heat then also shifts their frequencies, which is left out, and can change the value by a third or more.", "A separate calculation of its harmonic spectrum, by frozen waves, found no imaginary mode at its own wavevectors.", "The remaining notes are on the crystal's structure and ground state.", "The crystal lies 8 meV per atom above another structure of this formula, a measured one (COD 4030184) in space group P321."]}, "run_times": {"this_property": ["Drawing of randomly displaced supercells: 2 s on 4 vCPUs (AMD EPYC).", "r²SCAN+U single point, 82 runs (spin-polarised): from 43 s (54 atoms, 12 k-points) to 5.2 min (90 atoms, 3×3×3 k-mesh) on 16 vCPUs, summing to 2.3 h.", "PBEsol+U single point, 5 runs (18 atoms, spin-polarised): from 10 s (32 k-points, light settings) to 34 s (192 k-points) on 4 vCPUs (AMD EPYC), summing to 90 s.", "PBEsol+U search for the lowest filling of the orbitals, 2 runs (18 atoms, 18 k-points, spin-polarised, light settings): 10 to 28 s each on 4 vCPUs (AMD EPYC).", "PBEsol+U relaxation (18 atoms, 75 k-points, spin-polarised, 5 steps): 14 s on 16 vCPUs (AMD EPYC).", "PBEsol+U single point with band energies, 2 runs (18 atoms, 192 k-points, spin-polarised): 13 s (bands at 32 k-points) and 27 s (bands at 68 k-points) on 16 vCPUs (AMD EPYC).", "PBEsol+U DFPT permittivity and Born charges with their ground state (18 atoms, 64 k-points, further k-points of its own for the field's response, spin-polarised): 78 s on 16 vCPUs (AMD EPYC).", "phono3py and FourPhonon, phonon Boltzmann transport with three-phonon scattering and randomly sampled four-phonon processes, after a fit of force constants to given forces (18 atoms, 405 three-phonon q-points): 2.6 min on 16 vCPUs (AMD EPYC).", "Together these used 38 vCPU-hours."]}}